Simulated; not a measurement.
{"formula": "Mg5ZnAl2", "space_group": "Cmcm", "property": "Bader charges", "method": {"name": "r²SCAN, with Bader's analysis of the density", "program": "our DFT code", "known_error": "In our tests on over 100 crystals, our DFT code's and VASP's mean charges of an element differed by 0.01 e in the median, and by about 0.3 e at most, in perchlorates, where our DFT code's match a calculation with all the electrons."}, "notes": ["Sites are numbered by element in the order of the structure's list, and are given only where an element's atoms differ by 0.05 e or more.", "A Bader charge is not an oxidation state: in a salt it's usually smaller, and in an alloy it also counts how the atoms share the space.", "Our own script averages the atoms' charges, and gives any maximum of the density on a bond between two like atoms of a non-metal or metalloid to those atoms.", "Electrons between the atoms, as in an electride, count as an atom's unless the density has a maximum there."], "values": {"mean_charges_e": {"Mg": 0.91, "Zn": -1.74, "Al": -1.42}, "charges_of_unlike_sites_e": {"Mg1": 1.47, "Mg2": 0.47, "Mg3": 1.08}, "mean_basin_volumes_Å3": {"Mg": 13.0, "Zn": 27.9, "Al": 32.9}}, "structure": {"cell": {"a": 3.139, "b": 10.597, "c": 19.102}, "sites": [["Mg", "4c", 0, 0.015, 0.25], ["Mg", "8f", 0, 0.1338, 0.0298], ["Mg", "8f", 0, 0.4141, 0.1125], ["Zn", "4c", 0, 0.2959, 0.25], ["Al", "8f", 0, 0.3146, 0.6561]], "relaxed_in": "r²SCAN", "starting_structure": "a calculated one from the Alexandria database"}, "ground_state": {"method": "r²SCAN", "program": "our DFT code", "energy_above_hull_meV_per_atom": 67, "magnetic_order": "none"}, "run_times": {"this_property": ["Our DFT code, r²SCAN single point with Bader charges (16 atoms, 320 k-points): 19 s on 16 vCPUs (AMD EPYC)."]}}